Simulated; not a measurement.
{"layers_of": "Me-amd", "formula": "C4H9N2", "series": "Only the coverage changes.", "abbreviations": {"Me-amd": "N,N'-dimethylacetamidinate, C4H9N2"}, "face": "Ru(10-11)", "about": "Part of a network of reactions for the thermal atomic layer deposition of Ru on itself. The slab was cut from the crystal at rev-vdW-DF2's lattice (a = 2.711, c = 4.276 Å), and is 6.5 Å thick, with its lowest 50% of atoms held. In rev-vdW-DF2 its surface energy is 10% above that of the lowest face that was tried, (0001). In rev-vdW-DF2's tests of this slab with Cl, CO and an adatom, a finer k-mesh than the energies' moved an energy of adsorption by up to 0.02 eV (1.0%), a wider cell (where the site was the same) by 0.008 eV (0.4%), and more held layers by 0.09 eV (4.8%), where the percentages are of those energies' mean size.", "method": "Plane-wave PAW DFT in our DFT code. rev-vdW-DF2 made the structures and vibrations, from starts that learned potentials proposed, and r²SCAN+rVV10, optB88-vdW and RPBE are single points on those structures. optB88-vdW is close kin to rev-vdW-DF2, so their agreement shows little. RPBE has no dispersion, so it binds large fragments too weakly, to the slab and to each other. A star marks what is adsorbed. Energies are electronic, with no zero-point energy unless they say so. PET-MAD ran with D3 dispersion. The slab is Ru96, with its lowest 48 atoms held, in a cell of 1.59 nm² by 25 Å, with a dipole correction. Its k-mesh is 2×2 shifted for structures and 2×2 shifted for energies, which are extrapolated from a Gaussian smearing of 0.2 eV. Each energy had a search for lower electronic states. rev-vdW-DF2's also tested for a magnet, and the other methods have spin only where it found one. Each layer is the lowest that was found with every copy whole and touching the slab, and with no atom of the slab over about 1.8 Å from its site. It has to repeat with the cell, so an order that doesn't fit is missed. Copies may not come within bonding distance, of about 1.25 single bonds, except by metal, Si or B atoms, or as bare P. Nothing here tests a layer against breaking up, or against a compound of the film. The cell holds only a few copies, and some counts can't pack evenly in it. So where the binding jumps, and by how much, depends on the cell as well as on the ligand. ", "known_errors": ["Against 9 binding energies of H, O and small molecules on Ru, Rh and Ir, derived from measurements, the mean absolute error was 0.33 eV (29% of the mean size) in rev-vdW-DF2, 0.49 (43%) in r²SCAN+rVV10, 0.33 (29%) in optB88-vdW and 0.29 (25%) in RPBE. In rev-vdW-DF2, all of them were too strong. RPBE's error is mostly that of NH₃ and two alkanes, which it binds too weakly or not at all. In rev-vdW-DF2, 7 differences between them of over 0.2 eV (0.61 on average) were 25% off, and 100% had the right sign. So rev-vdW-DF2 missed our pass mark (0.2 eV and 25%, with differences under 50% off and 85% right in sign). Trends between faces are barely tested. No measured case had a halogen, a precursor or a large ligand, or was on Mo or a compound.", "Against the 7 densest layers seen in vacuum on Ru and Rh, the mean absolute error was 0.10 of a layer (17% of the mean size) in rev-vdW-DF2, 0.14 (23%) in r²SCAN+rVV10, 0.10 (17%) in optB88-vdW and 0.08 (14%) in RPBE. Ours end where one more molecule binds by under 30 kT, partly at assumed temperatures, and Cl's and Br's were 56% and 31% too dense in rev-vdW-DF2, though slow sticking may limit the measured ones. Against 2 measured falls of binding with coverage on Ru, the mean absolute error was 0.18 eV (41% of the mean size) in rev-vdW-DF2, 0.15 (34%) in r²SCAN+rVV10, 0.18 (40%) in optB88-vdW and 0.07 (16%) in RPBE. So rev-vdW-DF2 met our pass mark (20% in the layers, and 0.2 eV and 50% in the falls). No measured case was of a large ligand, or on Mo or a compound.", "For 42 random fragments and faces, a search twice as long from another seed differed by 0.010 eV a copy on average over 216 counts (4% of their mean change with coverage), and 0.24 at worst, where no atom of the slab had moved by over 0.8 Å. Where one had, it was 0.037 eV a copy on average over 69 counts (11% of their mean change with coverage), and 0.23 at worst.", "In 54 random cases with no spin in the narrower cells, VASP's r²SCAN+rVV10 gave the changes in a copy's mean energy with coverage within 0.011 eV of this program's on average (2.4% of their mean size), and 0.05 eV at worst."], "search": "At each count the learned potential PET-MAD began 48 to 96 relaxations, of ordered and random arrangements and of changes to the lowest. Another learned potential also ranked the lowest, with short anneals. DFT relaxed up to 5 of each count, and a lower one may exist.", "reaction": "4 CH4(g) + 2 NH3(g) → Me-amd* + 6.5 H2(g)", "how_to_read": "A further copy's energy is the mean for those added since the row before. Structures have z from the clean slab's highest atom, and leave out H. Distances between copies leave out H.", "clean_face_in_rev-vdW-DF2": {"sides_Å": [[12.7, 0.0], [-2.29, 12.49]], "repeats_of_its_smallest_cell": 12, "work_function_eV": 5.2, "highest_atoms_Å": "Ru 9.62 9.63 -2.27; Ru 3.27 9.63 -2.27; Ru 7.88 7.54 -2.27; Ru 1.53 7.54 -2.27; Ru 6.15 5.46 -2.27; Ru 10.76 3.38 -2.27; Ru -0.20 5.46 -2.27; Ru 4.41 3.38 -2.27; Ru 9.03 1.30 -2.27; Ru 2.68 1.30 -2.27; Ru 5.00 11.71 -2.27; Ru -1.34 11.71 -2.27; Ru 10.48 7.14 -1.95; Ru 4.13 7.14 -1.95; Ru 8.74 5.06 -1.95; Ru 2.39 5.06 -1.95; Ru 7.01 2.98 -1.95; Ru 11.62 0.90 -1.95; Ru 0.66 2.98 -1.95; Ru 5.27 0.90 -1.95; Ru 7.60 11.31 -1.95; Ru 1.25 11.31 -1.95; Ru 5.87 9.23 -1.95; Ru -0.48 9.23 -1.95; Ru 7.91 9.29 -0.28; Ru 1.56 9.29 -0.28; Ru 6.17 7.21 -0.28; Ru -0.18 7.21 -0.28; Ru 4.44 5.12 -0.28; Ru 9.05 3.04 -0.28; Ru 10.79 5.12 -0.28; Ru 2.70 3.04 -0.28; Ru 7.32 0.96 -0.28; Ru 0.97 0.96 -0.28; Ru 3.29 11.37 -0.28; Ru 9.64 11.37 -0.28; Ru 10.48 8.91 0.00; Ru 4.13 8.91 0.00; Ru 8.74 6.83 0.00; Ru 2.39 6.83 0.00; Ru 7.01 4.74 0.00; Ru 11.62 2.66 0.00; Ru 0.66 4.74 0.00; Ru 5.27 2.66 0.00; Ru 9.89 0.58 0.00; Ru 3.54 0.58 0.00; Ru 5.86 10.99 0.00; Ru -0.49 10.99 0.00"}, "layers": [{"copies": 1, "per_nm²": 0.6, "each_further_copy_eV": {"rev-vdW-DF2": 1.97, "r²SCAN+rVV10": 2.28, "optB88-vdW": 1.95, "RPBE": 4.51, "range": "2.56 eV, 96% of their mean size (0.33 eV without RPBE)", "signs": "agree"}, "in_rev-vdW-DF2": {"copies_by_their_bonds": {"C to 2 Ru; N to 2 Ru (×2)": 1}, "bonds_to_the_slab_Å": {"C–Ru": "2.39 to 2.40", "N–Ru": "2.09 to 2.10"}, "mean_bader_charge_e": -0.57, "work_function_eV": 4.37, "largest_move_of_a_slab_atom_Å": 0.13, "structure_Å": "C 7.72 10.53 2.61; N 6.94 9.91 1.52; C 5.66 9.39 1.86; C 4.97 9.97 3.09; N 5.38 8.04 1.52; C 4.91 7.16 2.61"}}, {"copies": 2, "per_nm²": 1.3, "each_further_copy_eV": {"rev-vdW-DF2": 2.18, "r²SCAN+rVV10": 2.5, "optB88-vdW": 2.14, "RPBE": 4.83, "range": "2.69 eV, 92% of their mean size (0.36 eV without RPBE)", "signs": "agree"}, "mean_of_all_copies_eV": {"rev-vdW-DF2": 2.07, "r²SCAN+rVV10": 2.39, "optB88-vdW": 2.05, "RPBE": 4.67}, "in_rev-vdW-DF2": {"copies_by_their_bonds": {"C to 2 Ru; N to 2 Ru (×2)": 1, "C to 1 Ru; N to 2 Ru (×2)": 1}, "bonds_to_the_slab_Å": {"C–Ru": "2.24 to 2.48", "N–Ru": "2.08 to 2.12"}, "to_the_nearest_other_copy_Å": "3.57", "mean_bader_charge_e": -0.64, "work_function_eV": 3.8, "largest_move_of_a_slab_atom_Å": 0.16, "structure_Å": "C 1.30 10.44 2.63; N 0.52 9.86 1.52; C -0.76 9.32 1.87; C -1.44 9.90 3.09; N -1.01 7.97 1.54; C -1.63 7.13 2.59; C 1.59 3.12 2.63; N 1.96 4.00 1.51; C 2.33 5.35 1.86; C 1.69 5.92 3.10; N 3.63 5.78 1.54; C 4.44 6.43 2.58"}}, {"copies": 3, "per_nm²": 1.9, "each_further_copy_eV": {"rev-vdW-DF2": 2.32, "r²SCAN+rVV10": 2.65, "optB88-vdW": 2.26, "RPBE": 5.08, "range": "2.82 eV, 92% of their mean size (0.39 eV without RPBE)", "signs": "agree"}, "mean_of_all_copies_eV": {"rev-vdW-DF2": 2.16, "r²SCAN+rVV10": 2.48, "optB88-vdW": 2.12, "RPBE": 4.8}, "in_rev-vdW-DF2": {"copies_by_their_bonds": {"C to 1 Ru; N to 2 Ru (×2)": 2, "C to 2 Ru; N to 2 Ru (×2)": 1}, "bonds_to_the_slab_Å": {"C–Ru": "2.22 to 2.52", "N–Ru": "2.08 to 2.13"}, "to_the_nearest_other_copy_Å": "3.54 to 3.56", "mean_bader_charge_e": -0.68, "work_function_eV": 3.38, "largest_move_of_a_slab_atom_Å": 0.17, "structure_Å": "C 1.26 10.37 2.65; N 0.47 9.84 1.52; C -0.80 9.28 1.85; C -1.49 9.85 3.08; N -1.01 7.92 1.54; C -1.62 7.08 2.58; C 8.77 4.06 2.65; N 7.97 3.58 1.51; C 6.71 2.98 1.85; C 6.03 3.50 3.10; N 6.54 1.61 1.54; C 6.07 0.71 2.59; C 1.63 3.16 2.65; N 1.99 4.04 1.52; C 2.36 5.39 1.87; C 1.70 5.95 3.11; N 3.66 5.82 1.55; C 4.39 6.60 2.56"}}, {"copies": 4, "per_nm²": 2.5, "each_further_copy_eV": {"rev-vdW-DF2": 2.41, "r²SCAN+rVV10": 2.75, "optB88-vdW": 2.34, "RPBE": 5.34, "range": "3.00 eV, 93% of their mean size (0.41 eV without RPBE)", "signs": "agree"}, "mean_of_all_copies_eV": {"rev-vdW-DF2": 2.22, "r²SCAN+rVV10": 2.55, "optB88-vdW": 2.17, "RPBE": 4.94}, "in_rev-vdW-DF2": {"copies_by_their_bonds": {"C to 1 Ru; N to 2 Ru (×2)": 4}, "bonds_to_the_slab_Å": {"C–Ru": "2.21", "N–Ru": "2.08 to 2.13"}, "to_the_nearest_other_copy_Å": "3.53", "mean_bader_charge_e": -0.72, "work_function_eV": 3.08, "largest_move_of_a_slab_atom_Å": 0.16, "structure_Å": "C 1.26 10.27 2.66; N 0.46 9.80 1.52; C -0.81 9.20 1.86; C -1.48 9.74 3.11; N -1.00 7.84 1.55; C -1.62 6.98 2.57; C 9.60 12.83 2.57; N 8.87 12.06 1.55; C 7.57 11.63 1.86; C 6.92 12.19 3.11; N 7.21 10.28 1.52; C 6.89 9.41 2.66; C 1.68 3.16 2.66; N 2.00 4.04 1.52; C 2.36 5.39 1.86; C 1.71 5.95 3.11; N 3.66 5.82 1.55; C 4.40 6.58 2.57; C 5.88 0.74 2.57; N 6.50 1.60 1.55; C 6.68 2.96 1.86; C 6.02 3.50 3.11; N 7.95 3.55 1.52; C 8.75 4.03 2.66"}}, {"copies": 5, "per_nm²": 3.2, "each_further_copy_eV": {"rev-vdW-DF2": 4.17, "r²SCAN+rVV10": 4.76, "optB88-vdW": 3.6, "RPBE": 5.96, "range": "2.36 eV, 51% of their mean size (1.16 eV without RPBE)", "signs": "agree"}, "mean_of_all_copies_eV": {"rev-vdW-DF2": 2.61, "r²SCAN+rVV10": 2.99, "optB88-vdW": 2.46, "RPBE": 5.14}, "in_rev-vdW-DF2": {"copies_by_their_bonds": {"N to 1 Ru (×2)": 3, "C to 1 Ru; N to 2 Ru (×2)": 1, "N to 1 Ru; N to 2 Ru": 1}, "bonds_to_the_slab_Å": {"C–Ru": "2.26", "N–Ru": "2.06 to 2.29"}, "to_the_nearest_other_copy_Å": "3.07 to 3.37", "mean_bader_charge_e": -0.51, "work_function_eV": 2.7, "largest_move_of_a_slab_atom_Å": 0.32, "structure_Å": "C 7.37 7.02 2.86; N 8.59 7.34 2.12; C 9.51 8.06 2.78; C 9.31 8.33 4.26; N 10.56 8.56 2.13; C 11.69 9.10 2.89; C 10.91 -1.20 2.56; N 11.23 -0.22 1.51; C 11.67 1.07 1.95; C 11.19 1.45 3.34; N 12.95 1.52 1.58; C 13.84 2.03 2.63; C 3.56 -0.69 2.86; N 4.00 0.49 2.11; C 4.55 1.51 2.79; C 4.39 1.59 4.30; N 5.21 2.48 2.14; C 5.83 3.52 2.95; C 5.45 12.35 2.83; N 5.33 11.08 2.12; C 4.75 10.07 2.79; C 4.49 10.21 4.27; N 4.39 8.95 2.14; C 3.95 7.81 2.93; C 14.15 5.47 2.95; N 13.10 4.96 2.08; C 11.87 4.85 2.55; C 11.51 5.37 3.92; N 10.92 4.24 1.76; C 9.62 4.03 2.41"}}, {"copies": 6, "per_nm²": 3.8, "each_further_copy_eV": {"rev-vdW-DF2": 4.38, "r²SCAN+rVV10": 4.44, "optB88-vdW": 4.34, "RPBE": 8.47, "range": "4.13 eV, 76% of their mean size (0.10 eV without RPBE)", "signs": "agree"}, "mean_of_all_copies_eV": {"rev-vdW-DF2": 2.9, "r²SCAN+rVV10": 3.23, "optB88-vdW": 2.77, "RPBE": 5.7}, "in_rev-vdW-DF2": {"copies_by_their_bonds": {"N to 1 Ru; N to 2 Ru": 6}, "bonds_to_the_slab_Å": {"N–Ru": "2.08 to 2.30"}, "to_the_nearest_other_copy_Å": "3.20", "mean_bader_charge_e": -0.52, "work_function_eV": 2.26, "largest_move_of_a_slab_atom_Å": 0.07, "structure_Å": "C 6.22 14.72 2.41; N 6.20 13.40 1.76; C 6.14 12.32 2.62; C 6.30 12.52 4.12; N 5.96 11.12 2.11; C 5.90 9.92 2.93; C 2.75 10.56 2.41; N 2.73 9.23 1.76; C 2.67 8.15 2.62; C 2.83 8.36 4.12; N 2.49 6.96 2.11; C 2.43 5.76 2.93; C 9.10 10.56 2.41; N 9.08 9.23 1.76; C 9.02 8.15 2.62; C 9.18 8.36 4.12; N 8.84 6.96 2.11; C 8.78 5.76 2.93; C -0.13 14.72 2.41; N -0.15 13.40 1.76; C -0.21 12.32 2.62; C -0.05 12.52 4.12; N -0.39 11.12 2.11; C -0.45 9.92 2.93; C 11.98 6.39 2.41; N 11.96 5.07 1.76; C 11.90 3.99 2.62; C 12.06 4.19 4.12; N 11.72 2.79 2.11; C 11.66 1.59 2.93; C 5.31 1.59 2.93; N 5.37 2.79 2.11; C 5.55 3.99 2.62; C 5.71 4.19 4.12; N 5.61 5.07 1.76; C 5.63 6.39 2.41"}}, {"copies": 7, "per_nm²": 4.4, "each_further_copy_eV": {"rev-vdW-DF2": 7.79, "r²SCAN+rVV10": 8.2, "optB88-vdW": 7.54, "RPBE": 11.53, "range": "3.99 eV, 46% of their mean size (0.66 eV without RPBE)", "signs": "agree"}, "mean_of_all_copies_eV": {"rev-vdW-DF2": 3.6, "r²SCAN+rVV10": 3.94, "optB88-vdW": 3.45, "RPBE": 6.53}, "in_rev-vdW-DF2": {"copies_by_their_bonds": {"N to 1 Ru; N to 2 Ru": 4, "N to 1 Ru (×2)": 2, "N to 1 Ru": 1}, "bonds_to_the_slab_Å": {"N–Ru": "2.07 to 2.32"}, "to_the_nearest_other_copy_Å": "2.79 to 2.97", "mean_bader_charge_e": -0.49, "work_function_eV": 2.52, "largest_move_of_a_slab_atom_Å": 0.2, "structure_Å": "C 8.83 5.15 2.69; N 8.61 6.54 2.34; C 8.60 7.34 3.46; C 8.23 6.70 4.81; N 8.94 8.60 3.44; C 8.88 9.32 4.69; C 2.09 8.23 2.66; N 2.98 7.34 1.95; C 3.87 6.60 2.61; C 3.99 6.62 4.12; N 4.61 5.72 1.93; C 5.74 5.22 2.68; C -2.37 2.49 2.85; N -1.29 3.06 2.10; C -0.39 3.74 2.80; C -0.55 3.88 4.30; N 0.61 4.33 2.14; C 1.68 4.89 2.93; C 3.95 2.63 2.55; N 2.91 2.05 1.73; C 1.85 1.57 2.47; C 1.93 1.59 3.98; N 0.87 1.00 1.81; C -0.18 0.26 2.45; C 2.88 12.10 2.85; N 3.54 11.17 1.98; C 4.39 10.33 2.53; C 4.52 10.15 4.03; N 5.19 9.60 1.69; C 6.11 8.61 2.25; C 7.06 2.27 2.71; N 7.56 1.16 1.92; C 8.37 0.34 2.56; C 8.43 0.39 4.08; N 9.18 -0.47 1.81; C 10.05 -1.33 2.60; C 0.00 11.14 3.14; N -0.43 10.20 2.12; C -0.76 9.01 2.59; C -0.75 8.81 4.09; N -1.08 7.99 1.74; C -1.24 6.72 2.43"}}, {"copies": 8, "per_nm²": 5.0, "each_further_copy_eV": {"rev-vdW-DF2": 9.35, "r²SCAN+rVV10": 9.45, "optB88-vdW": 9.67, "RPBE": 14.4, "range": "5.05 eV, 47% of their mean size (0.32 eV without RPBE)", "signs": "agree"}, "mean_of_all_copies_eV": {"rev-vdW-DF2": 4.32, "r²SCAN+rVV10": 4.63, "optB88-vdW": 4.23, "RPBE": 7.51}, "in_rev-vdW-DF2": {"copies_by_their_bonds": {"C to 1 Ru; H to 1 Ru; N to 1 Ru; N to 2 Ru": 4, "N to 1 Ru (×2)": 4}, "bonds_to_the_slab_Å": {"C–Ru": "2.48", "H–Ru": "1.82", "N–Ru": "2.10 to 2.36"}, "to_the_nearest_other_copy_Å": "2.63", "mean_bader_charge_e": -0.49, "work_function_eV": 2.17, "largest_move_of_a_slab_atom_Å": 0.11, "structure_Å": "C 12.68 10.95 3.59; N 11.84 10.89 2.41; C 10.59 10.60 2.68; C 10.16 10.51 4.14; N 9.76 10.28 1.64; C 8.39 10.01 1.96; C 7.49 4.70 3.58; N 6.64 4.65 2.40; C 5.40 4.35 2.68; C 4.97 4.27 4.13; N 4.57 4.03 1.63; C 3.19 3.76 1.96; C 4.50 0.92 3.06; N 3.40 0.84 2.15; C 2.20 1.04 2.69; C 2.12 1.39 4.18; N 1.15 1.01 1.89; C -0.15 0.98 2.43; C 9.71 7.17 3.05; N 8.60 7.09 2.14; C 7.41 7.29 2.69; C 7.33 7.63 4.18; N 6.36 7.25 1.89; C 5.05 7.23 2.43; C 5.69 9.98 3.06; N 5.58 11.08 2.15; C 5.17 12.22 2.69; C 4.81 12.24 4.17; N 5.02 13.26 1.89; C 4.81 14.55 2.43; C -0.41 8.30 2.43; N -0.19 7.02 1.89; C -0.03 5.98 2.69; C -0.38 6.00 4.18; N 0.38 4.84 2.15; C 0.50 3.74 3.05; C 2.67 10.76 1.96; N 2.65 9.36 1.64; C 2.49 8.48 2.68; C 2.49 8.93 4.14; N 2.43 7.21 2.41; C 2.53 6.37 3.59; C 10.18 4.52 1.95; N 10.15 3.12 1.63; C 9.99 2.24 2.68; C 10.00 2.69 4.13; N 9.92 0.97 2.40; C 10.01 0.13 3.59"}}], "denser_layers": "The search stopped once further copies bound over 3.5 eV more weakly than a lone one on PET-MAD. Beyond 6 in the cell further copies bind over 3.5 eV more weakly than a lone one in rev-vdW-DF2, so those rows are forced packings. A real layer may saturate well before that.", "lower_structures": ["In rev-vdW-DF2, with 8 in the cell, a start in which a copy rose out of contact with the slab ended 3.48 eV a cell lower, so that layer is at best metastable."], "whether_the_methods_agree_on_further_copies": {"margin_eV": 0.05, "on_each_member's_sign": {"agree": 8, "disagree": 0}, "on_each_pair's_order": {"agree": 27, "disagree": 1}}, "run_times": ["a search for a fragment's layers with the learned potential PET-MAD (231 atoms): 8,868 s on 16 vCPUs (Intel Xeon).", "anneals by molecular dynamics, and relaxations with a learned potential, and not DFT, 8 runs (111 to 216 atoms): 33 to 130 s each on one shared H100.", "relaxations with a learned potential, and not DFT, 8 runs (111 to 216 atoms): 1 to 6 s each on one shared H100.", "rev-vdW-DF2 relaxation of a slab in our DFT code, 34 runs (96 to 216 atoms): 76 to 1,990 s each on 16 vCPUs (AMD EPYC, Intel Xeon).", "rev-vdW-DF2 single point on a slab in our DFT code, with a search for lower electronic states, 10 runs (96 to 216 atoms): 45 to 2,284 s each on 16 vCPUs (AMD EPYC, Intel Xeon).", "r²SCAN+rVV10 single point on a slab in our DFT code, with a search for lower electronic states, 9 runs (96 to 216 atoms): 274 to 844 s each on 16 vCPUs (AMD EPYC, Intel Xeon).", "optB88-vdW single point on a slab in our DFT code, with a search for lower electronic states, 9 runs (96 to 216 atoms): 58 to 211 s each on 16 vCPUs (AMD EPYC, Intel Xeon).", "RPBE single point on a slab in our DFT code, with a search for lower electronic states, 9 runs (96 to 216 atoms): 39 to 197 s each on 16 vCPUs (AMD EPYC, Intel Xeon)."]}